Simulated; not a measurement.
{"formula": "HoIr", "space_group": "Pm-3m", "property": "relaxed structure and ground state", "method": {"name": "AM05", "program": "VASP 6.6.1", "in_general": "The crystal is relaxed with density functional theory in VASP, a plane-wave PAW code, using AM05, a GGA functional, with spin. DFT starts from a learned potential's guess (PET-MAD or PET-OMat) where that lies near the starting structure, and from the starting structure too where the guess goes far. A few collinear magnetic orders are tried wherever a moment survives, and the relaxation keeps the starting symmetry unless such an order lowers it. All this is at 0 K, for perfectly ordered crystals, without zero-point energy, spin–orbit coupling, a Hubbard U or long-range dispersion forces. VASP gives the energies, forces and stresses, and our own optimiser moves the atoms and the cell, with the stress corrected for the finite cutoff.", "caveats": ["Holding 4f in the core can leave false steps in formation energy against La and Lu, which keep it in the valence. We haven't measured them in AM05. A frozen 4f shell overstates the lanthanides' contraction. In our r²SCAN tests against measured cells, insulators' volumes were typically 2% too large with Pr or Nd and 1 to 2% too small with Dy to Tm, against 0.5% too large with Y, La or Lu.", "Our PAW files hold the 4f electrons of Ho in the core, as those of a trivalent ion, so its 4f moments and levels are left out unless a method treats that shell by name."]}, "notes": ["Ho is calculated as trivalent, with its 4f electrons held in the core, so their moment and levels are left out.", "Holding 4f in the core can leave false steps in formation energy against La and Lu, which keep it in the valence. We haven't measured them in AM05. A frozen 4f shell overstates the lanthanides' contraction. In our r²SCAN tests against measured cells, insulators' volumes were typically 2% too large with Pr or Nd and 1 to 2% too small with Dy to Tm, against 0.5% too large with Y, La or Lu."], "values": {"volume_Å3_per_atom": 18.92, "density_g_per_cm3": 15.67, "formation_energy_eV_per_atom": -0.771, "band_gap_eV": 0.0, "magnetic_order_without_4f_moments": "none"}, "structure": {"cell": {"a": 3.357}, "sites": [["Ho", "1a", 0, 0, 0], ["Ir", "1b", 0.5, 0.5, 0.5]], "relaxed_in": "AM05", "starting_structure": "a measured one from the Crystallography Open Database", "before_relaxation": {"space_group": "Pm-3m", "cell": {"a": 3.383}, "sites": [["Ho", "1a", 0, 0, 0], ["Ir", "1b", 0.5, 0.5, 0.5]]}}, "measured": ["Measured at an unlisted temperature: a = 3.383 Å (Acta Crystallographica 18, 837, 1965; COD 2310186). The relaxed volume is 2.3% smaller."], "notes_on_the_results": {"notes": ["Relaxed HoIr: space group Pm-3m, 2 atoms in the primitive cell, 18.92 Å³ per atom, 15.67 g/cm³", "Neighbours: Ho has 8 Ir at 2.91 Å and 6 Ho at 3.36 Å. Ir has 8 Ho at 2.91 Å and 6 Ir at 3.36 Å.", "Formation energy: −0.771 eV per atom, from hcp Ho (space group P6_3/mmc) and fcc Ir (space group Fm-3m).", "Magnetism: no moments. No lower state came from starting with parallel or opposed spins. The first, coarse run had moments, which died in the relaxation. Ho's 4f moment is left out, since its 4f electrons are held in the core.", "Band gap (AM05): none, so it is a metal. The density of states at the Fermi level, averaged over about 0.1 eV, is 0.42 per eV per atom."]}, "run_times": {"this_calculation": ["VASP, AM05 single point, 8 runs (light settings): from 8 s (2 atoms, 11×11×11 k-mesh) to 42 s (4 atoms, 512 k-points, spin-polarised) on 16 vCPUs, summing to 2.4 min.", "The learned potential PET-OMat, finite-difference Hessian to precondition DFT's relaxation, 3 runs (2 atoms): 7 to 9 s each on 4 vCPUs (AMD EPYC), summing to 24 s.", "VASP, AM05 relaxation, 3 runs (2 atoms, 3 steps): from 36 s (2,916 k-points) to 71 s (1,372 k-points, spin-polarised) on 16 vCPUs (AMD EPYC), summing to 2.4 min.", "VASP, AM05 single point with band energies (2 atoms, 1,372 k-points, bands at 118 k-points): 11 s on 16 vCPUs (Intel Xeon).", "Together these used 82 vCPU-minutes."]}}